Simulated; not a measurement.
{"formula": "CaNiCuSi2", "space_group": "I-4m2", "property": "optical response and colour of a metal", "method": {"name": "r²SCAN", "program": "dft", "known_error": "In our tests on 21 metals, its reflectance near 633 nm missed the measured one by 4 percentage points in the median, but by 19 to 28 in copper, TiN and AuAl₂, and in an earlier test by 38 in VN."}, "notes": ["The spectrum is that of independent particles, without local fields or spin–orbit coupling. The free electrons' damping isn't calculated, but taken as 0.1 eV. The transitions between bands are smeared by 0.1 eV, and their lifetimes, which would smooth peaks and dips, are left out.", "A reflectance is a flat surface's at normal incidence, and the colour is that of its mirror reflection in daylight. They and ε are means over polarisations. The film is free-standing and has that mean ε, and the sunlight is AM1.5G. The sphere is far smaller than the wavelength, and a value for a range is a mean over photon energy. The dip is the lowest clear local minimum from 390 to 750 nm, and its place is only rough.", "r²SCAN puts the filled d bands of Cu too high, so any transitions from them begin too low, in a true metal by some tenths of an eV.", "The lowest plasmon is taken as the first energy at which ε₁ rises through zero with an ε₂ under 2, or under 5 if that zero is sharp. The strongest peak of energy loss can lie far higher. Over 8 eV ε₁ often grazes zero, so the plasmon can be many eV wide, and another zero could have counted. Its energy hasn't been tested against measurement."], "structure": {"cell": {"a": 4.012, "c": 9.668}, "sites": [["Ca", "2a", 0, 0, 0], ["Ni", "2c", 0, 0.5, 0.25], ["Cu", "2d", 0, 0.5, 0.75], ["Si", "4e", 0, 0, 0.3738]], "relaxed_in": "r²SCAN", "starting_structure": "a calculated one from the Open Quantum Materials Database"}, "values": {"unscreened_plasma_energy_of_free_electrons_eV": 5.62, "least_unscreened_plasma_energy_over_polarisations_eV": 5.42, "polarisation_of_plasmon_and_onset": "none, as they are those of the mean ε", "lowest_plasmon_eV": 15.78, "interband_onset_eV": null, "reflectance_percent": {"450 nm": 38, "550 nm": 36, "633 nm": 47, "650 nm": 51}, "permittivity_at_633_nm": {"ε1": -2.7, "ε2": 7.0}, "dip_in_reflectance": {"wavelength_nm": 500, "reflectance_percent": 35}, "interband_ε2": {"0.5 eV": 42, "0.75 eV": 23, "1 eV": 24, "1.25 eV": 15, "1.5 eV": 12, "2 eV": 6.7, "3 eV": 12, "5 eV": 6.9}, "plasmonic_quality_−ε1/ε2_at_633_nm": 0.39, "colour_CIELAB": {"L*": 68, "a*": 8, "b*": 1, "C*": 8}, "sunlight_absorbed_by_an_opaque_piece_percent": 40, "daylight_through_a_10_nm_film_percent": 48, "width_of_hyperbolic_range_eV": 0.0, "absorption_of_a_small_sphere_in_water_um2_per_um3": {"400 to 700 nm": 24, "700 to 1350 nm": 6.6}, "mean_interband_ε2_from_800_to_2500_nm": 21}, "ground_state": {"method": "r²SCAN", "program": "dft", "energy_above_hull_meV_per_atom": 19, "magnetic_order": "none"}, "notes_on_the_results": {"notes": ["The free electrons' plasma energy is 5.62 eV (5.4 across c and 6.0 along c). The mean ε₁ first rises through zero at 2.16 eV, but with an ε₂ of 7.3 that is too damped to count as a plasmon. The lowest zero that is sharp, or has little loss, is the plasmon at 15.78 eV.", "Up to 8 eV, the mean ε₂ of the transitions between bands has a local peak of 12 at 3.0 eV. It is already over 1 at 0.3 eV, the lowest energy that is looked at, so no onset is given. A clear window, in which it stays under 1 just above the plasmon, is looked for only where the plasmon lies under 5 eV.", "At 633 nm, by axis, ε is −1.7 + 7.5i across c and −4.6 + 5.9i along c. Depending on the polarisation, it reflects 43% across c and 56% along c, a contrast of 13 points.", "Between 0.5 and 5 eV, a small sphere of it in water absorbs with its most prominent peak at 1.98 eV, where its cross-section for each volume is 29 μm² per μm³ and ε is −4.3 + 5.9i for the polarisation that absorbs most. By 5 eV that cross-section has risen further, to 60. The sphere's plasmon needs ε₁ near −3.5 and a small ε₂.", "From 3.84 eV to 4.50 eV, ε₁ is negative for one polarisation and positive for another, and that is the widest of several such stretches. But to count as hyperbolic it has to be larger in size than ε₂ in both, and no such range is 0.05 eV wide. Within that stretch it comes nearest at 4.04 eV, where ε is −1.6 + 8.8i across c and 0.52 + 8.2i along c."]}, "run_times": {"this_property": ["r²SCAN single point with independent-particle optics (5 atoms, 864 k-points, 64 bands, k·p interpolation between the k-points): 47 s on 4 vCPUs (AMD EPYC)."]}}